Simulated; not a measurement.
{"material": "amorphous Hf₀.₈La₀.₂O₁.₃₈N₀.₃₅ on 4H-SiC", "family": "amorphous insulators on GaN and silicon carbide", "design": {"channel": "4H-SiC", "host": "Hf", "guest": "La", "share": 0.2, "nitrogen": 0.2}, "what": "one cell of amorphous Hf₀.₈La₀.₂O₁.₃₈N₀.₃₅", "formula": "Hf29La7N13O49", "method": "Quenched from the melt with the learned potential PET-MAD, which also gave the vibrations, and relaxed with its cell in r²SCAN (our DFT code). The gap with vibrations is from one snapshot, so its difference from the gap at rest is noisy. A gap is at Γ. It passes over one filled level for every 20 anions, and up to as many empty ones that are spread over fewer than ten atoms. The optical permittivity is from r²SCAN in VASP.", "check_against_measurements": {"summary": "Barriers for holes were compared with 18 photoemission values from three groups, mostly of simple oxides on GaN. A change of insulator within one group's values was 0.63 eV off, against 1.03 eV for predicting no change, but among the metal oxides alone it was hardly better than predicting no change. Barriers for electrons failed the same check (1.6 eV off, no better than no change), and oxynitrides, the interface's own dipole and the other properties are unchecked.", "properties": {"barrier for holes": {"bar": "missed, with an error in a change of 0.63 eV, where 0.5 was allowed and predicting no change gives 1.03", "least_change_taken_as_resolved": "0.65 eV"}}, "failed": {"barrier for electrons": "an error in a change of 1.63 eV, against a bar of 0.50 and 1.60 for predicting no change"}}, "known_limit": "Against 12 measured cases on GaN and SiC, ten of this method's conduction edges were within about 0.8 eV, as often high as low. MgO's was about 3 eV too low, and that of an oxide of Al and Ti 1.5 eV too high. So a change in the barrier for electrons between insulators was no better than predicting none.", "caveats": ["By our own rule, a cell is partly crystallised if its cations' strongest Bragg peak is over half a perfect crystal's. Glassy ones have 0.15 to 0.4 of it, and some lie between.", "The hybrid's gaps of these glasses can miss those of real films by about 2 eV either way. Silica's is 9.9 eV against a measured 8.9 (Afanas'ev and Stesmans, 2000), and MgO's barriers on GaN are 2.3 eV for holes and 0.1 for electrons, against a measured 1.2 and 2.8 (Supardan and colleagues, 2019)."], "quench_ps": 13.8, "partly_crystallised": false, "density_g_cm3": 8.387, "optical_permittivity_zz": 4.587, "gap_ev": {"r2scan": 3.542, "hse06": 4.375, "dielectric_dependent_pbe0": 4.863, "dielectric_dependent_pbe0_with_vibrations": 4.543}, "cations": {"Hf": {"anions_around": 5.862, "median_bond_angstrom": 2.109}, "La": {"anions_around": 6.857, "median_bond_angstrom": 2.485}}, "largest_force_left_ev_angstrom": 0.029, "structure_from_learned_potential": {"lattice_angstrom": [[11.199, 0.0, 0.0], [0.0, 11.199, 0.0], [0.0, 0.0, 11.199]], "sites_fractional": [["Hf", 0.9661, 0.7467, 0.5795], ["Hf", 0.3906, 0.6256, 0.3303], ["Hf", 0.3002, 0.4078, 0.7254], ["Hf", 0.343, 0.0923, 0.6119], ["Hf", 0.0759, 0.477, 0.5438], ["O", 0.5529, 0.0586, 0.2516], ["N", 0.4741, 0.4619, 0.3967], ["Hf", 0.3077, 0.1686, 0.8824], ["O", 0.057, 0.5173, 0.3667], ["O", 0.7467, 0.9386, 0.4793], ["N", 0.1968, 0.1108, 0.7272], ["N", 0.8837, 0.755, 0.4084], ["O", 0.8675, 0.0036, 0.0944], ["Hf", 0.1374, 0.1642, 0.3149], ["O", 0.6008, 0.992, 0.684], ["O", 0.0344, 0.9548, 0.9023], ["O", 0.1567, 0.0141, 0.2323], ["O", 0.3934, 0.25, 0.7208], ["La", 0.3104, 0.3793, 0.0986], ["N", 0.5951, 0.9125, 0.0135], ["La", 0.936, 0.9263, 0.2849], ["O", 0.101, 0.4397, 0.0901], ["Hf", 0.7923, 0.5164, 0.7001], ["O", 0.5153, 0.7353, 0.276], ["Hf", 0.6418, 0.413, 0.2897], ["O", 0.1342, 0.6514, 0.5579], ["Hf", 0.5212, 0.5454, 0.5634], ["Hf", 0.1336, 0.9268, 0.753], ["O", 0.0453, 0.769, 0.7525], ["O", 0.8368, 0.8222, 0.6733], ["O", 0.5333, 0.909, 0.4417], ["O", 0.8323, 0.3978, 0.3434], ["N", 0.2315, 0.148, 0.4781], ["O", 0.9632, 0.0507, 0.6886], ["N", 0.7527, 0.1642, 0.5586], ["Hf", 0.6819, 0.7801, 0.4071], ["Hf", 0.5116, 0.8442, 0.6216], ["O", 0.991, 0.2515, 0.2557], ["O", 0.6574, 0.2592, 0.3659], ["O", 0.7266, 0.8484, 0.2321], ["Hf", 0.8506, 0.2273, 0.406], ["O", 0.0129, 0.6066, 0.9445], ["O", 0.8975, 0.4173, 0.7922], ["O", 0.9416, 0.3191, 0.9931], ["Hf", 0.1654, 0.941, 0.0469], ["Hf", 0.6908, 0.0102, 0.1411], ["Hf", 0.5475, 0.6111, 0.8395], ["Hf", 0.6108, 0.047, 0.8742], ["O", 0.428, 0.0299, 0.8622], ["N", 0.4852, 0.1798, 0.5114], ["Hf", 0.6069, 0.3177, 0.0097], ["O", 0.4823, 0.679, 0.9932], ["O", 0.093, 0.8877, 0.5561], ["O", 0.7287, 0.6411, 0.8172], ["O", 0.4929, 0.783, 0.788], ["O", 0.384, 0.67, 0.5112], ["Hf", 0.0438, 0.4432, 0.8949], ["Hf", 0.6271, 0.0759, 0.419], ["La", 0.3798, 0.9412, 0.2759], ["N", 0.6178, 0.6985, 0.5605], ["O", 0.6985, 0.5953, 0.3191], ["O", 0.605, 0.4679, 0.9266], ["O", 0.4381, 0.2495, 0.9843], ["O", 0.2477, 0.8779, 0.8804], ["Hf", 0.0717, 0.1482, 0.5855], ["La", 0.1098, 0.6376, 0.1606], ["Hf", 0.9271, 0.3902, 0.1569], ["O", 0.2327, 0.3495, 0.8899], ["O", 0.5215, 0.3929, 0.1561], ["N", 0.9098, 0.5619, 0.5668], ["O", 0.7846, 0.0891, 0.3048], ["O", 0.2583, 0.7651, 0.3393], ["N", 0.429, 0.5301, 0.7255], ["N", 0.3361, 0.9087, 0.6122], ["O", 0.3025, 0.56, 0.1957], ["O", 0.0422, 0.8263, 0.1137], ["O", 0.779, 0.9957, 0.8342], ["Hf", 0.7923, 0.9949, 0.6492], ["Hf", 0.4225, 0.8542, 0.9513], ["Hf", 0.2399, 0.7835, 0.5145], ["La", 0.9142, 0.1233, 0.9351], ["N", 0.6541, 0.4269, 0.6226], ["O", 0.6301, 0.2209, 0.8141], ["O", 0.2617, 0.3973, 0.5432], ["O", 0.1944, 0.1196, 0.0084], ["N", 0.3231, 0.8712, 0.1007], ["O", 0.0014, 0.3037, 0.5335], ["Hf", 0.8819, 0.5766, 0.3694], ["Hf", 0.6125, 0.2528, 0.6404], ["O", 0.9957, 0.095, 0.4254], ["Hf", 0.3698, 0.3042, 0.4317], ["O", 0.7435, 0.3736, 0.1312], ["La", 0.6446, 0.6952, 0.1206], ["La", 0.9052, 0.7793, 0.8911], ["O", 0.2844, 0.2684, 0.2771], ["O", 0.1266, 0.4649, 0.725], ["O", 0.6868, 0.1473, 0.0177], ["O", 0.9075, 0.5716, 0.1853]]}, "structure_after_r2scan": {"lattice_angstrom": [[11.113, 0.07, -0.149], [0.07, 11.23, -0.282], [-0.149, -0.282, 11.297]], "sites_fractional": [["Hf", 0.9636, 0.7489, 0.5831], ["Hf", 0.3871, 0.6183, 0.3294], ["Hf", 0.304, 0.4089, 0.7312], ["Hf", 0.3469, 0.0931, 0.6111], ["Hf", 0.0785, 0.4767, 0.549], ["O", 0.5456, 0.0489, 0.2546], ["N", 0.4717, 0.4563, 0.3969], ["Hf", 0.3062, 0.1696, 0.8799], ["O", 0.0574, 0.5034, 0.3708], ["O", 0.749, 0.9379, 0.4794], ["N", 0.1988, 0.1136, 0.7241], ["N", 0.8852, 0.7528, 0.4087], ["O", 0.8574, 0.9861, 0.095], ["Hf", 0.1341, 0.1613, 0.3153], ["O", 0.599, 0.9984, 0.6833], ["O", 0.0324, 0.9689, 0.9045], ["O", 0.1573, 0.0115, 0.2286], ["O", 0.398, 0.2507, 0.7246], ["La", 0.3077, 0.3655, 0.1066], ["N", 0.5934, 0.9237, 0.9976], ["La", 0.9296, 0.9191, 0.2843], ["O", 0.0997, 0.4366, 0.0893], ["Hf", 0.7991, 0.5181, 0.6966], ["O", 0.5102, 0.7221, 0.2759], ["Hf", 0.6418, 0.4074, 0.2933], ["O", 0.1333, 0.6515, 0.5625], ["Hf", 0.5196, 0.5458, 0.563], ["Hf", 0.1245, 0.936, 0.7538], ["O", 0.0439, 0.7753, 0.7565], ["O", 0.8334, 0.828, 0.675], ["O", 0.5354, 0.9064, 0.4408], ["O", 0.8315, 0.3936, 0.3478], ["N", 0.2321, 0.1471, 0.4784], ["O", 0.965, 0.0538, 0.686], ["N", 0.7525, 0.1678, 0.5601], ["Hf", 0.6792, 0.7773, 0.4024], ["Hf", 0.5141, 0.8452, 0.6205], ["O", 0.9882, 0.2432, 0.244], ["O", 0.6548, 0.2538, 0.3623], ["O", 0.7182, 0.8373, 0.2264], ["Hf", 0.8465, 0.2258, 0.4086], ["O", 0.0159, 0.6066, 0.9455], ["O", 0.9033, 0.4151, 0.7825], ["O", 0.9321, 0.3275, 0.9877], ["Hf", 0.1699, 0.9467, 0.0447], ["Hf", 0.6808, 0.002, 0.1397], ["Hf", 0.5552, 0.6147, 0.8371], ["Hf", 0.6079, 0.0572, 0.8758], ["O", 0.4269, 0.0338, 0.8529], ["N", 0.4881, 0.1821, 0.5145], ["Hf", 0.6117, 0.3269, 0.0062], ["O", 0.4861, 0.6877, 0.986], ["O", 0.0901, 0.8875, 0.5608], ["O", 0.7366, 0.644, 0.816], ["O", 0.4949, 0.7805, 0.7805], ["O", 0.3792, 0.6654, 0.5114], ["Hf", 0.0456, 0.4416, 0.8948], ["Hf", 0.6262, 0.0732, 0.4195], ["La", 0.3763, 0.93, 0.2807], ["N", 0.6174, 0.6964, 0.5514], ["O", 0.6987, 0.5886, 0.3208], ["O", 0.6173, 0.4879, 0.9453], ["O", 0.4441, 0.2542, 0.9806], ["O", 0.2476, 0.8909, 0.876], ["Hf", 0.0707, 0.1472, 0.583], ["La", 0.1082, 0.641, 0.153], ["Hf", 0.932, 0.3892, 0.158], ["O", 0.2334, 0.3527, 0.8921], ["O", 0.5238, 0.4084, 0.1532], ["N", 0.9116, 0.5647, 0.5662], ["O", 0.7821, 0.0813, 0.3071], ["O", 0.2501, 0.7575, 0.3385], ["N", 0.434, 0.5279, 0.7263], ["N", 0.3403, 0.91, 0.6012], ["O", 0.3008, 0.557, 0.1884], ["O", 0.0465, 0.8268, 0.0974], ["O", 0.7788, 0.0091, 0.8342], ["Hf", 0.7921, 0.9997, 0.6508], ["Hf", 0.4248, 0.8582, 0.9438], ["Hf", 0.2366, 0.7802, 0.5137], ["La", 0.9029, 0.1259, 0.9597], ["N", 0.6554, 0.4296, 0.6237], ["O", 0.6389, 0.2354, 0.8243], ["O", 0.2665, 0.3968, 0.5493], ["O", 0.2051, 0.1273, 0.0136], ["N", 0.3281, 0.8731, 0.095], ["O", 0.0013, 0.3024, 0.5324], ["Hf", 0.8847, 0.5727, 0.3717], ["Hf", 0.6146, 0.2579, 0.6484], ["O", 0.995, 0.0938, 0.4195], ["Hf", 0.3698, 0.3009, 0.4352], ["O", 0.7451, 0.3748, 0.1352], ["La", 0.6436, 0.6569, 0.1212], ["La", 0.9061, 0.7904, 0.8978], ["O", 0.2808, 0.2622, 0.281], ["O", 0.13, 0.4686, 0.7292], ["O", 0.6831, 0.1501, 0.0296], ["O", 0.9076, 0.5701, 0.1888]]}, "run_times": ["r²SCAN and HSE06 on the channel's crystal in our DFT code (8 atoms): 8 s on 16 vCPUs (Intel Xeon).", "melt, quench and vibrations of the glass with PET-MAD, 6 runs (98 atoms): 1,783 to 2,175 s each on 4 vCPUs (AMD EPYC).", "r²SCAN relaxation of the glass in our DFT code, 6 runs (98 atoms): 280 to 659 s each on 16 vCPUs (AMD EPYC, Intel Xeon).", "levels of the glass in our DFT code, once with HSE06 and twice with dielectric-dependent PBE0, 6 runs (98 atoms): 668 to 1,405 s each on 16 vCPUs (AMD EPYC, Intel Xeon).", "melt and quench of the insulator on the channel with PET-MAD, 10 runs (274 atoms): 1,277 to 2,899 s each on 16 vCPUs (AMD EPYC).", "r²SCAN relaxation of the stack in our DFT code, 10 runs (370 atoms): 274 to 670 s each on 16 vCPUs (AMD EPYC, Intel Xeon)."]}